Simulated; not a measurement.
{"material": "Na₀.₅Ag₀.₅Ta₀.₇₅Nb₀.₂₅O₃/LaAlO₃ on Na₀.₅Ag₀.₅Ta₀.₇₅Nb₀.₂₅O₃(001)", "family": "junctions of perovskite oxides", "design": {"substrate": "Na0.5Ag0.5Ta0.75Nb0.25O3", "face": "001", "first": "Na0.5Ag0.5Ta0.75Nb0.25O3", "second": "LaAlO3"}, "junction": "Na₀.₅Ag₀.₅Ta₀.₇₅Nb₀.₂₅O₃/LaAlO₃ on Na₀.₅Ag₀.₅Ta₀.₇₅Nb₀.₂₅O₃(001)", "structure": "perovskite", "substrate": "Na₀.₅Ag₀.₅Ta₀.₇₅Nb₀.₂₅O₃", "face": "(001)", "method": {"program": "dft", "version": "0.2.0 for most permittivities and relaxations of superlattices", "settings": "PAW at 520 eV. Each layer is relaxed in r²SCAN as a strained bulk crystal. Its band edges are those of a dielectric-dependent hybrid, which is PBE0 with its share of exact exchange set once to the inverse of the layer's electronic permittivity in r²SCAN. r²SCAN adds the shifts from a finer k-mesh and from spin–orbit coupling. The potentials at the atoms of an r²SCAN superlattice line up the two layers, whose middles are held while the interfaces relax, and the barriers are the mean of its two interfaces'."}, "check_against_measurements": {"summary": "The barrier for holes was compared with five measured junctions (Schafranek et al., 2011; Treske et al., 2015; Baniecki et al., 2017; Kim et al., 2019; Hoffmann et al., 2026), which are too few for a verdict. Two of the five are photoemission values that their authors think 0.3 and 0.4 eV too small, and two more junctions were left out since laboratories disagree. Its mean error was 0.58 eV in a value, more than the measured values' mean size of 0.34 eV, and 0.43 eV in a change between two junctions, which beats predicting no change (0.73 eV) only through one of the five. Two barriers calculated as 1.1 eV were measured as 0.16 and 0.30 eV, and one calculated as −0.54 eV as 0.15 eV. HSE06, which hadn't been chosen beforehand, did better on the same five, with 0.37 eV in a value and 0.16 eV in a change. The barrier for electrons did worse than predicting no change, with a mean error of 1.2 eV on six junctions, whose values were derived from valence offsets and gaps, or from tunnelling fits that their authors call underestimates (Kim et al., 2017 and 2019; Cho et al., 2021). Alloys and the gaps are unchecked.", "properties": {"barrier for holes": {"bar": "missed, with too few cases, an error in a change of 0.43 eV, against a bar of 0.35 and 0.73 for predicting no change, and an error in a value of 0.58 eV, against a bar of 0.17", "least_change_taken_as_resolved": "0.75 eV"}}, "failed": {"barrier for electrons": "an error in a change of 0.83 eV, against a bar of 0.13 and 0.27 for predicting no change"}}, "warnings": "An alloy is one small ordered cell, the interfaces are undoped, and the atoms don't vibrate. Whether a layer could be grown, or would relax its strain, separate or take another structure, is untested. Each bulk layer keeps a centre of inversion, so a ferroelectric is calculated unpolarised. The superlattice's free planes can polarise. In five junctions with a titanate, barring their moves in the plane changed the r²SCAN line-up by up to 0.05 eV. Relaxed in the DFT code's r²SCAN, eleven alloys' lattice constants lay from 0.1% below to 0.8% above the interpolated ones, so an alloy's strains can be out by that much. Two B cations in equal amounts are in rock-salt order, whose gap may be far from a random alloy's. The layers share an AO plane at one interface and a BO₂ plane at the other, and the barriers are the mean of the two. Those planes leave no charge even where the cations' valences differ, so any electron gas is left out.", "definitions": "The barrier for electrons is the second layer's conduction edge less the first's, and that for holes is the first's valence edge less the second's. Of the four methods, the last is the result, and the only one that the check against measurements speaks of. The substrate only sets the lattice in the plane. Strain is positive under tension, against a lattice that in an alloy is interpolated linearly between calculated ones.", "barriers_from_the_first_layer_into_the_second_eV": {"r²SCAN": {"electrons": 1.715, "holes": 0.09}, "HSE06": {"electrons": 1.59, "holes": 0.05}, "dielectric-dependent hybrid": {"electrons": 1.717, "holes": 0.367}, "that hybrid with spin–orbit coupling": {"electrons": 1.751, "holes": 0.448}}, "calculated_alignment": "straddling (type I)", "layers": [{"material": "Na₀.₅Ag₀.₅Ta₀.₇₅Nb₀.₂₅O₃", "is_an_ordered_model_of_an_alloy": true, "strains_along_the_cell_vectors_in_the_plane_percent": [0.0, 0.0], "principal_strains_in_the_plane_percent": [-0.0, -0.0], "strain_along_the_growth_percent": 0.36, "mean_bonds_A": {"Ta–O": 1.986, "Nb–O": 1.988}, "mean_B_O_B_angles_degrees": {"in the plane": 159.1, "across the plane": 161.2}, "electronic_permittivity_r2scan": 5.59, "share_of_exact_exchange": 0.179, "orbitals_of_the_edges_r2scan": {"valence": {"O 2p": 0.422, "Ag 4d": 0.576}, "conduction": {"O 2p": 0.012, "Ta 5d": 0.413, "Nb 4d": 0.564, "Ag 4d": 0.009}}, "gap_eV": {"r²SCAN": 2.073, "HSE06": 3.137, "dielectric-dependent hybrid": 3.246, "that hybrid with spin–orbit coupling": 3.134}, "structure_before_relaxing_A": {"symbols": ["O", "O", "O", "O", "O", "O", "O", "O", "O", "O", "O", "O", "Ta", "Ta", "Ta", "Nb", "Na", "Ag", "Na", "Ag"], "cell": [[5.523, 0.0, 0.0], [0.0, 5.523, 0.0], [0.0, 0.0, 7.81]], "positions": [[1.242675, 1.518825, -0.195268], [4.004175, 1.242675, 0.195268], [1.518825, 4.280325, -0.195268], [4.280325, 4.004175, 0.195268], [0.276125, 0.0, 1.9525], [2.485375, 2.7615, 1.9525], [1.242675, 1.518825, 4.100268], [4.004175, 1.242675, 3.709732], [1.518825, 4.280325, 4.100268], [4.280325, 4.004175, 3.709732], [-0.276125, 0.0, 5.8575], [3.037625, 2.7615, 5.8575], [0.0, 0.0, 0.0], [2.7615, 2.7615, 0.0], [0.0, 0.0, 3.905], [2.7615, 2.7615, 3.905], [2.7615, 0.0, 1.9525], [0.0, 2.7615, 1.9525], [2.7615, 0.0, 5.8575], [0.0, 2.7615, 5.8575]]}, "structure_after_relaxing_A": {"symbols": ["O", "O", "O", "O", "O", "O", "O", "O", "O", "O", "O", "O", "Ta", "Ta", "Ta", "Nb", "Na", "Ag", "Na", "Ag"], "cell": [[5.523, 0.0, 0.0], [0.0, 5.523, 0.0], [0.001709, -0.002046, 7.838232]], "positions": [[1.213193, 1.547697, 7.512367], [3.922515, 1.161017, 0.015577], [1.602193, 4.359938, 7.822654], [4.311516, 3.973257, 0.325864], [0.213554, 0.245994, 1.959644], [2.496449, 2.574742, 1.958387], [1.205068, 1.553431, 4.244753], [3.917518, 1.153146, 3.903629], [1.607191, 4.367808, 3.934603], [4.319641, 3.967523, 3.593479], [5.311155, -0.24804, 5.878588], [3.028259, 2.946212, 5.879845], [0.0, -0.0, 0.0], [2.7615, 2.7615, 0.0], [0.000854, -0.001023, 3.919116], [2.762354, 2.760477, 3.919116], [2.779592, -0.025874, 1.964388], [0.036008, 2.723452, 1.962066], [2.745117, 0.023828, 5.873844], [-0.034299, 2.797502, 5.876165]]}}, {"material": "LaAlO₃", "is_an_ordered_model_of_an_alloy": false, "strains_along_the_cell_vectors_in_the_plane_percent": [2.98, 2.98], "principal_strains_in_the_plane_percent": [2.98, 2.98], "strain_along_the_growth_percent": -2.29, "mean_bonds_A": {"Al–O": 1.93}, "mean_B_O_B_angles_degrees": {"in the plane": 169.8, "across the plane": 164.2}, "electronic_permittivity_r2scan": 4.38, "share_of_exact_exchange": 0.228, "orbitals_of_the_edges_r2scan": {"valence": {"O 2p": 0.944, "La 5p": 0.006, "La 5d": 0.043, "La 4f": 0.006}, "conduction": {"O 2s": 0.049, "O 2p": 0.032, "La 5d": 0.88, "La 4f": 0.036}}, "gap_eV": {"r²SCAN": 3.878, "HSE06": 4.777, "dielectric-dependent hybrid": 5.33, "that hybrid with spin–orbit coupling": 5.332}, "structure_before_relaxing_A": {"symbols": ["O", "O", "O", "O", "O", "O", "O", "O", "O", "O", "O", "O", "Al", "Al", "Al", "Al", "La", "La", "La", "La"], "cell": [[5.523, 0.0, 0.0], [0.0, 5.523, 0.0], [0.0, 0.0, 7.451402]], "positions": [[1.242675, 1.518825, -0.186296], [4.004175, 1.242675, 0.186296], [1.518825, 4.280325, -0.186296], [4.280325, 4.004175, 0.186296], [0.276134, 0.0, 1.86285], [2.485366, 2.7615, 1.86285], [1.242675, 1.518825, 3.911996], [4.004175, 1.242675, 3.539405], [1.518825, 4.280325, 3.911996], [4.280325, 4.004175, 3.539405], [-0.276134, 0.0, 5.588551], [3.037634, 2.7615, 5.588551], [0.0, 0.0, 0.0], [2.7615, 2.7615, 0.0], [0.0, 0.0, 3.725701], [2.7615, 2.7615, 3.725701], [2.7615, 0.0, 1.86285], [0.0, 2.7615, 1.86285], [2.7615, 0.0, 5.588551], [0.0, 2.7615, 5.588551]]}, "structure_after_relaxing_A": {"symbols": ["O", "O", "O", "O", "O", "O", "O", "O", "O", "O", "O", "O", "Al", "Al", "Al", "Al", "La", "La", "La", "La"], "cell": [[5.523, 0.0, 0.0], [0.0, 5.523, 0.0], [0.0, 0.0, 7.410599]], "positions": [[1.379898, 1.381757, 7.235971], [4.141398, 1.379743, 0.174628], [1.381602, 4.143257, 7.235971], [4.143102, 4.141243, 0.174628], [0.256862, 0.000286, 1.85265], [2.504638, 2.761786, 1.85265], [1.379898, 1.381757, 3.879928], [4.141398, 1.379743, 3.530672], [1.381602, 4.143257, 3.879928], [4.143102, 4.141243, 3.530672], [5.266138, -0.000286, 5.55795], [3.018362, 2.761214, 5.55795], [0.0, -0.0, 0.0], [2.7615, 2.7615, 0.0], [0.0, -0.0, 3.7053], [2.7615, 2.7615, 3.7053], [2.757374, -0.000699, 1.85265], [0.004126, 2.760801, 1.85265], [2.765626, 0.000699, 5.55795], [-0.004126, 2.762199, 5.55795]]}}], "superlattice": {"thicknesses_A": {"LaAlO₃": 20.4, "Na₀.₅Ag₀.₅Ta₀.₇₅Nb₀.₂₅O₃": 25.5}, "atoms_held": [1, 3, 6, 8, 11, 14, 17, 20, 23, 26, 29, 31, 34, 36, 39, 42, 45, 48, 51, 53, 56, 59, 63, 66, 70, 73, 76, 79, 82, 85, 89, 92, 95, 98, 102, 105, 108, 111, 115, 118], "structure_before_relaxing_A": {"symbols": ["O", "O", "O", "O", "O", "O", "O", "O", "O", "O", "O", "O", "O", "O", "O", "O", "O", "O", "O", "O", "O", "O", "O", "O", "O", "O", "O", "O", "O", "O", "O", "O", "O", "Al", "Al", "Al", "Al", "Al", "Al", "Al", "Al", "Al", "Al", "Al", "La", "La", "La", "La", "La", "La", "La", "La", "La", "La", "La", "O", "O", "O", "O", "O", "O", "O", "O", "O", "O", "O", "O", "O", "O", "O", "O", "O", "O", "O", "O", "O", "O", "O", "O", "O", "O", "O", "O", "O", "O", "O", "O", "O", "O", "O", "O", "O", "O", "O", "Ta", "Ta", "Ta", "Ta", "Ta", "Ta", "Ta", "Ta", "Ta", "Ta", "Nb", "Nb", "Nb", "Na", "Na", "Na", "Ag", "Ag", "Ag", "Na", "Na", "Na", "Na", "Ag", "Ag", "Ag"], "cell": [[5.523, 0.0, 0.0], [0.0, 5.523, 0.0], [0.005554, -0.00665, 45.853401]], "positions": [[1.385452, 1.375107, 45.678773], [1.379898, 1.381757, 7.235971], [1.379898, 1.381757, 14.64657], [4.141398, 1.379743, 7.585227], [4.141398, 1.379743, 14.995826], [1.387156, 4.136608, 45.678773], [1.381602, 4.143257, 7.235971], [1.381602, 4.143257, 14.64657], [4.143102, 4.141243, 7.585227], [4.143102, 4.141243, 14.995826], [0.256862, 0.000286, 1.85265], [0.256862, 0.000286, 9.263249], [0.256862, 0.000286, 16.673848], [2.504638, 2.761786, 1.85265], [2.504638, 2.761786, 9.263249], [2.504638, 2.761786, 16.673848], [1.379898, 1.381757, 3.879928], [1.379898, 1.381757, 11.290527], [1.379898, 1.381757, 18.701126], [4.141398, 1.379743, 3.530672], [4.141398, 1.379743, 10.941271], [4.141398, 1.379743, 18.35187], [1.381602, 4.143257, 3.879928], [1.381602, 4.143257, 11.290527], [1.381602, 4.143257, 18.701126], [4.143102, 4.141243, 3.530672], [4.143102, 4.141243, 10.941271], [4.143102, 4.141243, 18.35187], [5.266138, -0.000286, 5.55795], [5.266138, -0.000286, 12.968549], [3.018362, 2.761214, 5.55795], [3.018362, 2.761214, 12.968549], [3.018362, 2.761214, 20.379148], [0.0, -0.0, -0.0], [5.523, -0.0, 7.410599], [5.523, -0.0, 14.821198], [2.7615, 2.7615, 7.410599], [2.7615, 2.7615, 14.821198], [5.523, -0.0, 3.7053], [5.523, -0.0, 11.115899], [5.523, -0.0, 18.526498], [2.7615, 2.7615, 3.7053], [2.7615, 2.7615, 11.115899], [2.7615, 2.7615, 18.526498], [2.757374, 5.522301, 1.85265], [2.757374, -0.000699, 9.263249], [2.757374, -0.000699, 16.673848], [0.004126, 2.760801, 1.85265], [0.004126, 2.760801, 9.263249], [0.004126, 2.760801, 16.673848], [2.765626, 0.000699, 5.55795], [2.765626, 0.000699, 12.968549], [5.518874, 2.762199, 5.55795], [5.518874, 2.762199, 12.968549], [5.518874, 2.762199, 20.379148], [1.211911, 1.549231, 22.01284], [1.21362, 1.547185, 29.851072], [1.215329, 1.545139, 37.689304], [3.922942, 1.160505, 22.354282], [3.924651, 1.158459, 30.192514], [3.92636, 1.156413, 38.030746], [3.922515, 1.161017, 0.015577], [1.600911, 4.361472, 22.323127], [1.60262, 4.359426, 30.161359], [1.604329, 4.35738, 37.999591], [4.311943, 3.972745, 22.664569], [4.313652, 3.970699, 30.502801], [4.315361, 3.968653, 38.341033], [4.311516, 3.973257, 0.325864], [0.213981, 0.245482, 24.298349], [0.21569, 0.243436, 32.136581], [0.217399, 0.24139, 39.974813], [2.496876, 2.57423, 24.297092], [2.498585, 2.572184, 32.135324], [2.500294, 2.570138, 39.973556], [1.205495, 1.552919, 26.583458], [1.207204, 1.550873, 34.42169], [1.208913, 1.548827, 42.259922], [3.917945, 1.152634, 26.242334], [3.919654, 1.150588, 34.080566], [3.921363, 1.148542, 41.918798], [1.607618, 4.367296, 26.273308], [1.609327, 4.36525, 34.11154], [1.611036, 4.363204, 41.949772], [4.320068, 3.967011, 25.932184], [4.321777, 3.964965, 33.770416], [4.323486, 3.962919, 41.608648], [5.309873, 5.276494, 20.379061], [5.311582, 5.274448, 28.217293], [5.313291, 5.272402, 36.055525], [5.315, 5.270356, 43.893757], [3.028686, 2.9457, 28.21855], [3.030395, 2.943654, 36.056782], [3.032104, 2.941608, 43.895014], [5.523427, -0.000512, 22.338705], [5.525136, -0.002558, 30.176937], [5.526845, -0.004604, 38.015169], [2.761927, 2.760988, 22.338705], [2.763636, 2.758942, 30.176937], [2.765345, 2.756896, 38.015169], [2.7615, 2.7615, 0.0], [5.524281, -0.001535, 26.257821], [5.52599, -0.003581, 34.096053], [5.527699, -0.005627, 41.934285], [2.762781, 2.759965, 26.257821], [2.76449, 2.757919, 34.096053], [2.766199, 2.755873, 41.934285], [2.780019, 5.496614, 24.303093], [2.781728, 5.494568, 32.141325], [2.783437, 5.492522, 39.979557], [0.036435, 2.72294, 24.300771], [0.038144, 2.720894, 32.139003], [0.039853, 2.718848, 39.977235], [2.743835, 0.025362, 20.374317], [2.745544, 0.023316, 28.212549], [2.747253, 0.02127, 36.050781], [2.748962, 0.019224, 43.889013], [5.489128, 2.79699, 28.21487], [5.490837, 2.794944, 36.053102], [5.492546, 2.792898, 43.891334]]}, "structure_after_relaxing_A": {"symbols": ["O", "O", "O", "O", "O", "O", "O", "O", "O", "O", "O", "O", "O", "O", "O", "O", "O", "O", "O", "O", "O", "O", "O", "O", "O", "O", "O", "O", "O", "O", "O", "O", "O", "Al", "Al", "Al", "Al", "Al", "Al", "Al", "Al", "Al", "Al", "Al", "La", "La", "La", "La", "La", "La", "La", "La", "La", "La", "La", "O", "O", "O", "O", "O", "O", "O", "O", "O", "O", "O", "O", "O", "O", "O", "O", "O", "O", "O", "O", "O", "O", "O", "O", "O", "O", "O", "O", "O", "O", "O", "O", "O", "O", "O", "O", "O", "O", "O", "Ta", "Ta", "Ta", "Ta", "Ta", "Ta", "Ta", "Ta", "Ta", "Ta", "Nb", "Nb", "Nb", "Na", "Na", "Na", "Ag", "Ag", "Ag", "Na", "Na", "Na", "Na", "Ag", "Ag", "Ag"], "cell": [[5.523, 0.0, 0.0], [0.0, 5.523, 0.0], [0.005554, -0.00665, 45.853401]], "positions": [[1.385475, 1.339458, 45.659136], [1.379898, 1.381757, 7.235971], [1.373551, 1.38683, 14.633462], [4.141398, 1.379743, 7.585227], [4.135912, 1.374808, 14.97806], [1.384092, 4.151835, 45.812804], [1.381602, 4.143257, 7.235971], [1.378288, 4.140835, 14.648262], [4.143102, 4.141243, 7.585227], [4.139436, 4.144236, 14.985876], [0.254361, 0.078928, 1.851176], [0.256862, 0.000286, 9.263249], [0.243971, 0.016129, 16.660711], [2.518959, 2.676541, 1.89207], [2.504638, 2.761786, 9.263249], [2.52769, 2.741872, 16.660612], [1.380822, 1.37886, 3.920578], [1.379898, 1.381757, 11.290527], [1.356304, 1.403537, 18.667812], [4.139551, 1.375397, 3.570168], [4.141398, 1.379743, 10.941271], [4.184515, 1.421667, 18.379148], [1.384215, 4.13773, 3.848085], [1.381602, 4.143257, 11.290527], [1.346604, 4.108837, 18.641326], [4.143917, 4.130484, 3.514238], [4.143102, 4.141243, 10.941271], [4.162029, 4.121772, 18.338958], [5.267625, -0.028736, 5.558953], [5.266138, -0.000286, 12.968549], [3.017246, 2.783645, 5.56862], [3.018362, 2.761214, 12.968549], [2.979015, 2.768841, 20.408779], [-0.00716, -0.017401, -0.064291], [5.523, 0.0, 7.410599], [5.518772, 0.002625, 14.816249], [2.7615, 2.7615, 7.410599], [2.767114, 2.759095, 14.816264], [5.519059, 0.001266, 3.705884], [5.523, -0.0, 11.115899], [5.535564, 0.007897, 18.504414], [2.764201, 2.748136, 3.739874], [2.7615, 2.7615, 11.115899], [2.751385, 2.760012, 18.503531], [2.738894, 5.517597, 1.864651], [2.757374, -0.000699, 9.263249], [2.764897, 0.002159, 16.727242], [-0.002613, 2.734251, 1.864707], [0.004126, 2.760801, 9.263249], [0.016552, 2.761964, 16.623902], [2.766671, -0.00688, 5.570136], [2.765626, 0.000699, 12.968549], [5.519645, 2.765513, 5.569928], [5.518874, 2.762199, 12.968549], [5.511558, 2.792418, 20.145967], [1.123171, 1.605174, 22.083737], [1.21362, 1.547185, 29.851072], [1.211782, 1.546419, 37.679174], [3.870402, 1.108917, 22.468002], [3.924651, 1.158459, 30.192514], [3.922472, 1.165437, 38.036362], [4.149792, 1.343807, 0.167215], [1.569894, 4.33057, 22.190688], [1.60262, 4.359426, 30.161359], [1.606099, 4.359646, 37.987988], [4.38439, 3.865809, 22.508913], [4.313652, 3.970699, 30.502801], [4.302915, 3.966559, 38.346785], [4.152878, 4.143672, 0.295614], [0.258867, 0.160369, 24.301535], [0.21569, 0.243436, 32.136581], [0.220359, 0.232374, 39.982171], [2.483503, 2.687957, 24.305267], [2.498585, 2.572184, 32.135324], [2.454995, 2.574109, 39.948082], [1.201143, 1.570384, 26.563608], [1.207204, 1.550873, 34.42169], [1.18984, 1.567189, 42.270844], [3.919775, 1.160693, 26.195875], [3.919654, 1.150588, 34.080566], [3.885912, 1.133619, 41.870061], [1.636078, 4.409167, 26.336471], [1.609327, 4.36525, 34.11154], [1.580064, 4.344154, 41.978748], [4.340811, 3.950102, 25.945045], [4.321777, 3.964965, 33.770416], [4.297962, 3.968551, 41.604438], [5.289637, 5.463594, 20.409169], [5.30185, 5.290715, 28.214939], [5.313291, 5.272402, 36.055525], [5.286251, 5.349193, 43.930774], [3.043371, 2.923433, 28.219649], [3.030395, 2.943654, 36.056782], [3.076291, 2.902711, 43.838677], [5.504081, 0.00238, 22.328755], [5.525136, -0.002558, 30.176937], [5.51637, -0.018024, 38.066846], [2.757558, 2.74742, 22.332837], [2.763636, 2.758942, 30.176937], [2.74384, 2.747729, 37.973261], [2.746403, 2.750485, -0.162361], [5.435147, -0.017718, 26.250561], [5.52599, -0.003581, 34.096053], [5.563343, 0.028941, 42.05018], [2.662395, 2.793446, 26.279439], [2.76449, 2.757919, 34.096053], [2.821153, 2.760783, 41.823477], [2.701755, 5.51183, 24.354769], [2.781728, 5.494568, 32.141325], [2.780377, 5.487722, 39.966492], [-0.003074, 2.680036, 24.335726], [0.038144, 2.720894, 32.139003], [0.015604, 2.704594, 39.977066], [2.763317, 0.014298, 20.187164], [2.715264, 0.053057, 28.234674], [2.747253, 0.02127, 36.050781], [2.773925, -0.000666, 43.836984], [5.469212, 2.786259, 28.230153], [5.490837, 2.794944, 36.053102], [5.558749, 2.821829, 43.939955]]}}, "run_times": ["r²SCAN relaxation of a strained layer in the DFT code, 4 runs (20 atoms): 29 to 82 s each on 16 vCPUs (AMD EPYC, Intel Xeon).", "r²SCAN bands and permittivity of a strained layer in the DFT code, 2 runs (20 atoms): 65 to 81 s each on 16 vCPUs (AMD EPYC, Intel Xeon).", "r²SCAN, HSE06, dielectric-dependent hybrid and spin–orbit levels of a strained layer in the DFT code, 2 runs (20 atoms): 102 to 147 s each on 16 vCPUs (AMD EPYC, Intel Xeon).", "r²SCAN relaxation of the superlattice (120 atoms): 275 s on 16 vCPUs (AMD EPYC)."]}